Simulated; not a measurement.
{"formula": "IrI2Br", "space_group": "C2/m", "property": "electric field gradients and quadrupole couplings", "method": {"name": "r²SCAN+rVV10", "program": "dft", "known_error": "These runs use's own PAW data, which differ from the ground state's."}, "notes": ["The gradients are for atoms at rest. Vzz is the tensor's principal value of largest size. A coupling is the size of eQVzz/h, for the isotope's tabulated quadrupole moment Q (Stone, IAEA, INDC(NDS)-0833, 2021).", "Spin–orbit coupling is left out, which can move the gradients at and beside Ir and I. In our tests it moved some heavy elements' by next to nothing, and Bi's in Bi₂Se₃ by over half.", "The remaining notes are on the crystal's structure and ground state.", "In our tests on compounds of Rh, Ir, Pd, Pt or Au with oxygen or a halogen, the gap in r²SCAN+rVV10 was typically 30 to 50% narrower than HSE06's, which may itself be too wide."], "values": {"sites": {"Ir": {"Vzz_1e21_V_per_m2": 4.34, "asymmetry": 0.57, "Vzz_axis": "at 50° to its shortest bond (to Br)", "isotope": "191Ir", "quadrupole_coupling_size_MHz": 85.6, "highest_NQR_line_MHz": 45.0}, "I": {"Vzz_1e21_V_per_m2": -70.2, "asymmetry": 0.32, "isotope": "127I", "quadrupole_coupling_size_MHz": 1168, "highest_NQR_line_MHz": 343}, "Br": {"Vzz_1e21_V_per_m2": -41.7, "asymmetry": 0.37, "isotope": "79Br", "quadrupole_coupling_size_MHz": 311, "highest_NQR_line_MHz": 159}}}, "structure": {"cell": {"a": 6.757, "b": 11.421, "c": 6.744, "beta": 108.28}, "sites": [["Ir", "4g", 0, 0.1641, 0], ["I", "8j", 0.2455, 0.3255, 0.2317], ["Br", "4i", 0.21, 0, 0.2211]], "relaxed_in": "r²SCAN+rVV10", "starting_structure": "a calculated one from the Open Quantum Materials Database"}, "ground_state": {"method": "r²SCAN+rVV10", "program": "dft", "energy_above_hull_meV_per_atom": 7, "magnetic_order": "none"}, "notes_on_the_results": {"notes": ["By Löwdin's projections in the DFT code, Ir's d orbitals hold 7.96 electrons, and dxy + dx²−y² − (dxz + dyz)/2 − dz² is +0.02, with z along the axis of Vzz. These counts move charge from anions to cations, so they compare only between sites with like neighbours, and to about 0.03 electron. A positive imbalance makes Vzz more positive, but uneven p orbitals, which aren't counted, often outweigh it.", "The gradient at Ir is less sure than the known error says."]}, "run_times": {"this_property": ["r²SCAN+rVV10 single point with electric field gradients (8 atoms, 180 k-points): 38 s on 4 vCPUs (Intel Xeon).", "r²SCAN+rVV10 single point (8 atoms, 180 k-points): 52 s on 4 vCPUs (Intel Xeon).", "Together these used 6.0 vCPU-minutes."]}}